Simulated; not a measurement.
{"property": "how strain changes a hop's barrier", "host": "fluorite-type CoSi2", "formula": "CoSi2", "defect": "an interstitial H", "symbol": "H_i", "method": "Plane-wave PAW DFT, in a supercell of 96 sites with 5×5×5 k-points, Methfessel–Paxton smearing of 0.2 eV and the defect's own symmetry, at 0 K and without vibrations, dispersion or spin–orbit coupling. The starts are the lowest form and the highest saddle of the lowest path for long-range travel that a search with elastic bands had found in r²SCAN, without strain and with an older build. PBEsol relaxed the atoms to 0.005 eV/Å without strain, and to 0.01 at each strain of the series. The saddle, to twice those forces, came from a minimum-mode search on 2×2×2 k-points that tested its curvature and order once but not its ends, and was mostly followed by relaxations across that mode and our own Newton steps along it. r²SCAN and RPBE each moved the atoms again, without strain. Each method has its own lattice and elastic constants, and its cutoff's middle is 510 eV in PBEsol, 570 eV in r²SCAN and 510 eV in RPBE. Each relaxed cell was searched for lower electronic states of that symmetry. A strained one starts from the unstrained structure and magnetic order, so another form may come lower under strain. Dipoles come from the stress less the perfect supercell's, averaged over the defect's own symmetry.", "known_error": "This kind missed its check against measurements. The main methods missed five measured migration volumes, all small and four of them in metals, by 93% of their mean size on average, and one in its sign. PBEsol came within 15% on average of ten activation volumes of diffusion in Cu, Ag, Au and Al, but those are mostly the vacancy's formation. Five interstitials' anisotropies at rest in bcc metals came within 4% on average, though four were measured only as one range. No compound or saddle's anisotropy was checked. The k-mesh suits the barrier and the migration volume, in which its error mostly cancels, but is coarse for each state's own relaxation volume and dipole. ", "definitions": "Strain and stress are positive in tension. The conventional cell's a lies along x and its b in the plane of x and y, and tensors are listed as xx, yy, zz, yz, xz and xy. The elastic dipole is minus the formation energy's slope in the strain, with the atoms' chemical potentials fixed. The relaxation volume is that energy's slope in the pressure, where 1 Å³ is 6.24 meV/GPa. It's the crystal's change of volume at a fixed number of sites. An atom's listed neighbours are only its nearest, and may leave out bonds that are over about a tenth longer. The barrier is the saddle's energy over the lowest form's, which needn't lie beside it, and leaves out the defect's formation. The migration dipole is the saddle's less the mean over the lowest form's orientations, and a positive migration volume means that pressure raises the barrier. Under biaxial strain the crystal is a film on the named plane with a free face, and under uniaxial stress a bar along the named direction with free sides, both by linear elasticity. Slopes are for the printed orientation under each equivalent plane or direction. The series takes at each sign the one that lowers the energy most, as if the defect could turn, and does so for the form and the saddle separately, so it gives the easiest copy of this hop, which needn't be enough for long-range travel. The barrier's slopes hold only while a strain splits the lowest form's orientations by less than kT.", "notes": [], "host_crystal": {"space_group": "Fm-3m", "a_b_c_Å": {"PBEsol": [5.312, 5.312, 5.312], "r²SCAN": [5.315, 5.315, 5.315], "RPBE": [5.391, 5.391, 5.391]}, "volume_per_atom_Å3": {"PBEsol": 12.49, "r²SCAN": 12.51, "RPBE": 13.05}, "bulk_modulus_GPa": {"PBEsol": 194, "r²SCAN": 197, "RPBE": 171}, "elastic_constants_in_PBEsol_GPa": {"C11": 263, "C12": 160, "C44": 96}}, "lowest_form": {"structure_in_PBEsol": {"point_group_within_0.04_Å": "4mm", "in_words": "One H lies between the sites, with 1 Co at 1.47 Å.", "nearest_atoms_Å": ["H 0.00 0.00 0.00", "Co 0.00 1.47 0.00"]}, "Bader_charges_and_volumes_in_PBEsol": "H -0.25 e and 3.5 Å³; the perfect host's Co -1.17 e and 13.5 Å³; the perfect host's Si +0.59 e and 12.0 Å³", "elastic_dipole_eV": {"PBEsol": [4.2, 0.2, 4.2, 0.0, 0.0, 0.0], "r²SCAN": [4.3, 0.2, 4.3, 0.0, 0.0, 0.0], "RPBE": [4.0, 0.2, 4.0, 0.0, 0.0, 0.0]}, "relaxation_volume_Å3": {"PBEsol": 2.4, "r²SCAN": 2.4, "RPBE": 2.6}}, "saddle": {"structure_in_PBEsol": {"point_group_within_0.04_Å": "mmm", "in_words": "One H lies between the sites, with 2 Si at 1.63 Å and 2 Co at 1.75 Å. The host's other largest moves are Si by 0.30 Å and Si by 0.30 Å.", "nearest_atoms_Å": ["H 0.00 0.00 0.00", "Si -1.63 0.00 0.00", "Si 1.63 0.00 0.00", "Co 0.00 1.23 -1.23", "Co 0.00 -1.23 1.23"]}, "Bader_charges_and_volumes_in_PBEsol": "H -0.59 e and 4.3 Å³", "elastic_dipole_eV": {"PBEsol": [10.8, 1.2, 1.2, 3.4, 0.0, 0.0], "r²SCAN": [10.7, 1.3, 1.3, 3.3, 0.0, 0.0], "RPBE": [9.8, 1.3, 1.3, 3.0, 0.0, 0.0]}, "relaxation_volume_Å3": {"PBEsol": 3.6, "r²SCAN": 3.6, "RPBE": 3.9}}, "hop": {"largest_moves_between_its_ends": "H by (0.0, -1.1, 1.1) Å", "barrier_eV": {"PBEsol": 0.3, "r²SCAN": 0.2, "RPBE": 0.21}, "migration_dipole_eV": {"PBEsol": [7.9, -1.7, -1.7, 3.4, 0.0, 0.0], "r²SCAN": [7.8, -1.7, -1.7, 3.3, 0.0, 0.0], "RPBE": [7.1, -1.5, -1.5, 3.0, 0.0, 0.0]}, "migration_volume_Å3": {"PBEsol": 1.2, "r²SCAN": 1.2, "RPBE": 1.3}, "slopes_of_the_barrier": {"meV_per_%_of_biaxial_strain": {"(0 0 1), (0 1 0)": {"PBEsol": -82, "r²SCAN": -81, "RPBE": -75}, "(1 0 0)": {"PBEsol": 130, "r²SCAN": 128, "RPBE": 118}}, "meV_per_%_of_strain_under_uniaxial_stress": {"[1 0 0]": {"PBEsol": -91, "r²SCAN": -91, "RPBE": -82}, "[0 1 0], [0 0 1]": {"PBEsol": 40, "r²SCAN": 40, "RPBE": 36}}}, "classical_rates_with_an_assumed_prefactor_of_1e13_per_s": {"at_400_°C": {"log10_of_hops_per_s": {"PBEsol": 10.7, "r²SCAN": 11.5, "RPBE": 11.4}, "factor_at_1_GPa_of_pressure": {"PBEsol": 0.88, "r²SCAN": 0.88, "RPBE": 0.87}, "range_of_the_methods_in_decades": 0.8}}}, "agreement_of_the_methods": "Each of the defect's volumes and slopes has 3 methods. Of the 7 that aren't close to zero, they agree on every sign, and their range is a median 9% of the largest size.", "series_in_PBEsol": {"hydrostatic_pressure": {"volume_change_%": [-1.5, 0.0, 1.5], "pressure_GPa": [3.02, 0.0, -2.81], "lowest_form": {"mean_distance_from_H_to_its_1_nearest_Co_Å": [1.466, 1.467, 1.468]}, "saddle": {"mean_distance_from_H_to_its_2_nearest_Si_Å": [1.62, 1.629, 1.638]}, "barrier_eV": [0.328, 0.305, 0.283]}, "biaxial_strain_on_(0 0 1)_unless_another_is_named": {"strain_%": [-2.0, -1.0, 0.0, 1.0, 2.0], "stress_GPa": [-4.57, -2.27, 0.0, 2.28, 4.63], "volume_change_per_unit_strain": 0.78, "lowest_form": {"plane": ["(0 0 1)", "(0 0 1)", null, "(0 1 0)", "(0 1 0)"], "mean_distance_from_H_to_its_1_nearest_Co_Å": [1.468, 1.467, 1.467, 1.469, 1.47]}, "saddle": {"plane": ["(1 0 0)", "(1 0 0)", null, "(0 0 1)", "(0 0 1)"], "mean_distance_from_H_to_its_2_nearest_Si_Å": [1.662, 1.646, 1.629, 1.644, 1.659]}, "barrier_eV": [0.133, 0.212, 0.305, 0.285, 0.273]}, "uniaxial_stress_along_[1 0 0]_unless_another_is_named": {"strain_%": [-1.0, 0.0, 1.0], "stress_GPa": [-1.47, 0.0, 1.36], "volume_change_per_unit_strain": 0.24, "lowest_form": {"direction": ["[0 1 0]", null, "[1 0 0]"], "mean_distance_from_H_to_its_1_nearest_Co_Å": [1.468, 1.467, 1.468]}, "saddle": {"direction": ["[0 1 0]", null, "[1 0 0]"], "mean_distance_from_H_to_its_2_nearest_Si_Å": [1.634, 1.629, 1.644]}, "barrier_eV": [0.303, 0.305, 0.236]}}, "run_times": ["PBEsol relaxation and search for lower states of the perfect supercell, in the DFT code (96 atoms): 74 s on 16 vCPUs (AMD EPYC).", "PBEsol relaxation and search for lower states, in the DFT code (97 atoms): 330 s on 16 vCPUs (AMD EPYC).", "PBEsol relaxations and searches for lower states under strain of the perfect supercell, in the DFT code, 6 runs (96 atoms): 118 to 573 s each on 16 vCPUs (AMD EPYC).", "PBEsol relaxations and searches for lower states under strain, in the DFT code (97 atoms): 637 s on 16 vCPUs (AMD EPYC).", "PBEsol relaxations and searches for lower states under strain, in the DFT code, in which at least one calculation stopped for want of memory, 2 runs (97 atoms): 314 to 731 s each on 16 vCPUs (AMD EPYC).", "PBEsol relaxations and searches for lower states under strain, in the DFT code, 2 runs (97 atoms): 406 to 758 s each on 32 vCPUs (AMD EPYC).", "PBEsol saddle search, in the DFT code (97 atoms): 341 s on 16 vCPUs (AMD EPYC).", "PBEsol saddle search and search for lower states, in the DFT code (97 atoms): 249 s on 16 vCPUs (AMD EPYC).", "PBEsol saddle searches and searches for lower states under strain, in the DFT code, 3 runs (97 atoms): 444 to 1,009 s each on 16 vCPUs (AMD EPYC).", "r²SCAN relaxation and search for lower states of the perfect supercell, in the DFT code (96 atoms): 124 s on 16 vCPUs (AMD EPYC).", "r²SCAN relaxation and search for lower states, in the DFT code (97 atoms): 714 s on 16 vCPUs (AMD EPYC).", "r²SCAN saddle search and search for lower states, in the DFT code (97 atoms): 438 s on 16 vCPUs (AMD EPYC).", "RPBE relaxation and search for lower states of the perfect supercell, in the DFT code (96 atoms): 61 s on 16 vCPUs (AMD EPYC).", "RPBE relaxation and search for lower states, in the DFT code (97 atoms): 383 s on 16 vCPUs (AMD EPYC).", "RPBE saddle search and search for lower states, in the DFT code (97 atoms): 289 s on 16 vCPUs (AMD EPYC)."]}